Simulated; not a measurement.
{"formula": "BaCu5Si2", "space_group": "Immm", "property": "plasma frequency and Fermi velocity", "method": {"name": "r²SCAN", "program": "The DFT code and BoltzTraP2 26.3.1", "known_error": "In our tests on 28 metals, its plasma frequencies missed the measured ones by 13% in the median and were mostly too high, most of all in the magnets Fe and FeSn, at 1.7 and 2.6 times the measured."}, "notes": ["BoltzTraP2 interpolated the bands from 250 irreducible k-points. The sums over the Fermi surface are at 300 K, without spin–orbit coupling. The plasma frequency is Drude's, unscreened. All electrons are taken to have one mean free path λ, which isn't calculated. Correlations that make electrons heavier are left out."], "values": {"plasma_frequency_eV": 4.62, "rms_fermi_velocity_1e5_m_per_s": 7.0, "resistivity_times_mean_free_path_1e-16_ohm_m2": 17.0, "lowest_plasma_frequency_eV": 2.85, "highest_plasma_frequency_eV": 5.58, "resistivity_times_mean_free_path_along_best_axis_1e-16_ohm_m2": 11.9, "resistivity_times_mean_free_path_along_worst_axis_1e-16_ohm_m2": 33.6}, "structure": {"cell": {"a": 4.055, "b": 6.799, "c": 10.04}, "sites": [["Ba", "2a", 0, 0, 0], ["Cu", "2d", 0.5, 0, 0.5], ["Cu", "8l", 0, 0.1784, 0.3171], ["Si", "4j", 0.5, 0, 0.2701]], "relaxed_in": "r²SCAN", "starting_structure": "a calculated one from the Alexandria database"}, "ground_state": {"method": "r²SCAN", "program": "dft", "energy_above_hull_meV_per_atom": 89, "magnetic_order": "none"}, "notes_on_the_results": {"notes": ["The plasma frequency is 5.58 eV along a, 4.99 along b and 2.85 along c, with a root mean square of 4.62. On their own k-mesh, these sums have 0.29 states per eV and atom at the Fermi level.", "The resistivity times λ is 11.9 × 10⁻¹⁶ Ω m² along a, 15.9 along b and 33.6 along c, with a harmonic mean of 17.0."]}, "run_times": {"this_property": ["r²SCAN single point with band energies (8 atoms, 320 k-points, bands at 98 k-points): 22 s on 4 vCPUs (AMD EPYC).", "r²SCAN single point with band energies, 2 runs (8 atoms, 320 k-points): 11 s (bands at 250 k-points) and 15 s (bands at 320 k-points) on 16 vCPUs (AMD EPYC).", "BoltzTraP2, band interpolation and Boltzmann transport, 2 runs (8 atoms, 5 bands): 14 s (98 irreducible k-points) and 16 s (250 irreducible k-points) on 4 vCPUs (AMD EPYC).", "Together these used 10 vCPU-minutes."]}}